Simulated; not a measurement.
{"kind": "a ferroelectric domain wall in a random alloy", "material": "Al₀.₇₅₀Ga₀.₂₅₀N", "phase": "wurtzite (P6₃mc), whose non-polar parent has flat hexagonal layers. That phase is assumed, and needn't be the stable one, nor switch in practice", "condition": "on its own relaxed lattice", "wall": "180° wall on (21-30), an IDB* with a kink every 2½ cells, whose step moves those kinks", "method": "Plane-wave PAW DFT at 0 K, with no applied field and no zero-point energy, in the DFT code, whose builds are named with the runs below. The main method is r²SCAN+rVV10, on whose forces the structures were relaxed. The periodic cell has 216 sites and two walls, and is 28 Å long. It holds one random arrangement (number 3), with the guests spread evenly over the planes, and its lattice is the single domain's, relaxed in the host's shape. The wall's energy is the mean of four walls, from two cells in which the domains have changed places, so that the alloy's local preference for either domain cancels. One wall was then put at four places, 1.0 Å apart, which climbing elastic bands join. The learned potential PET-MAD proposed starts and steps. It relaxed 6 shaken copies of each single domain, 11 of each place of the wall and several starting paths for each band, and DFT tried the lowest. A copy of a single domain in which a row had reversed wasn't counted, though in a rich alloy one can be lower. The values in r²SCAN, PBEsol, LDA and HSE06 are single points on the main method's structures, stretched as each one's lattice of the pure host is, which tend to agree better than separate relaxations would. In a rich alloy the pure host's stretch leaves the other methods under stress. The DFT code's energies are on a shifted 2×2×1 k-mesh, at a cutoff of 540 eV (510 in HSE06). Its search for lower electronic states was on for each of those points, which were closed shells, without spin. Each step reverses only two columns, so its barrier goes by the few cations in those, and no mean is given.", "numerical_checks": "One arrangement in a small cell is only a sample. Along one series of AlScN the wall's energy strayed from a smooth trend by up to about 20%. Barriers hold only for the cell that is named, since in AlN eight lone defects' effects on one changed by 100% of their mean size, on average, in a cell of twice the area.", "series": ["The 180° wall on (21-30), an IDB* with a kink every 2½ cells, whose step moves those kinks, in AlN alloyed with Ga, in arrangement 3, changing the share of its Al that is replaced", "The 180° wall on (21-30), an IDB* with a kink every 2½ cells, whose step moves those kinks, in AlN with about 25% of its Al replaced, in arrangement 3, changing the guests"], "lab_check": "No measured barrier or binding energy was found, nor any directly measured wall energy, so those are unchecked. The main method met five of six marks on walls' structure and gap, which were set beforehand. At GaN's (10-10) wall one domain's Ga layers lie 7.5 pm along c from the other's N layers, against a measured 8 ± 1 (7% less), and the wall expands by 4.7 pm, against 0 ± 4, which is the miss (1.7% of the planes' spacing; Labat et al., doi:10.1021/acsnano.5b03857). That plane is lower than (11-20), as is seen. The gap there is unchanged within 0.4%, where luminescence suggests a fall of 0.55% (arXiv:1607.04036). That met its mark only barely, so small changes of a gap shouldn't be trusted. In GaN with 31% Sc, the steps between facing columns are 2% larger for the metals, and 15% smaller for N, than those imaged in a film that its authors modelled at that share (arXiv:2312.08645).", "wall_energy_mJ_per_m2": {"r²SCAN+rVV10": 320, "r²SCAN": 304, "PBEsol": 310, "LDA": 329, "HSE06": 305}, "agreement": "The methods agree on the sign of the wall's energy, and span 8% of the largest value.", "frame": "The wall lies in the xy plane, with the domain A above it and B below, and a step moves it upwards, so that B grows. From the non-polar parent, A's cations are shifted against its anions towards +x, and B's towards −x, and at a 90° wall both towards +z as well. A row is a line of atoms along x.", "steps": [{"band": 1, "cations_in_the_rows_that_reverse": {"Al": 3, "Ga": 1}, "barrier_upwards_and_downwards_eV": {"r²SCAN+rVV10": [1.141, 1.172], "r²SCAN": [1.146, 1.174], "PBEsol": [1.046, 1.077], "LDA": [1.087, 1.11], "HSE06": [1.134, 1.156]}}, {"band": 2, "cations_in_the_rows_that_reverse": {"Al": 3, "Ga": 1}, "barrier_upwards_and_downwards_eV": {"r²SCAN+rVV10": [1.17, 1.155], "r²SCAN": [1.173, 1.159], "PBEsol": [1.077, 1.061], "LDA": [1.113, 1.101], "HSE06": [1.155, 1.146]}}, {"band": 3, "cations_in_the_rows_that_reverse": {"Ga": 1, "Al": 3}, "barrier_upwards_and_downwards_eV": {"r²SCAN+rVV10": [1.124, 1.146], "r²SCAN": [1.129, 1.149], "PBEsol": [1.032, 1.056], "LDA": [1.073, 1.093], "HSE06": [1.119, 1.134]}}], "in_r²SCAN+rVV10": {"lattice_Å": {"a": 3.12, "c": 5.031}, "shift_between_the_domains_as_a_share_of_the_pure_host's": 1.028, "wall's_area_in_the_cell_Å2": 83.1, "pure_host's_wall_energy_mJ_per_m2": 292, "bonds_and_charges": {"about": "An ion's neighbours are the counter-ions within 1.27 times the mean of its three shortest bonds.", "in_a_single_domain": {"Ga": {"ions_by_number_of_neighbours": {"4": 27}, "shortest_mean_longest_bond_Å": [1.93, 1.942, 1.96], "least_and_most_Bader_charge": [1.65, 1.66]}, "N": {"least_and_most_Bader_charge": [-2.5, -1.89]}, "Al": {"ions_by_number_of_neighbours": {"4": 81}, "shortest_mean_longest_bond_Å": [1.872, 1.89, 1.909], "least_and_most_Bader_charge": [2.5, 2.5]}}, "within_2.9_Å_of_the_walls": {"Ga": {"ions_by_number_of_neighbours": {"4": 12}, "shortest_mean_longest_bond_Å": [1.899, 1.936, 2.003], "least_and_most_Bader_charge": [1.65, 1.68]}, "N": {"least_and_most_Bader_charge": [-2.5, -2.08]}, "Al": {"ions_by_number_of_neighbours": {"4": 36}, "shortest_mean_longest_bond_Å": [1.849, 1.884, 1.93], "least_and_most_Bader_charge": [2.5, 2.51]}}}}, "gap_on_the_k-mesh,_which_misses_Γ,_in_a_single_domain_and_with_the_walls_eV": {"r²SCAN+rVV10": [4.98, 4.87], "HSE06": [5.81, 5.7]}, "structure_in_r²SCAN+rVV10": {"about": "The atoms within 2.9 Å of the plane where the domains were joined, in Å.", "cell": [[10.062, 0.0, 0.0], [0.0, 8.256, 0.0], [-0.005, 2.946, 27.658]], "atoms": ["Ga -0.440 2.357 -2.748", "N 2.702 2.392 -2.771", "Al 4.598 2.351 -2.735", "N 7.685 2.376 -2.698", "Al 2.069 4.130 -2.403", "N 0.182 4.160 -2.399", "Al 7.124 4.138 -2.384", "N 5.243 4.089 -2.423", "Al -0.449 7.662 -1.724", "N 2.721 7.613 -1.739", "Al 4.607 7.680 -1.715", "N 7.723 7.670 -1.711", "Ga 2.108 1.152 -1.426", "N 0.126 1.139 -1.380", "Al 7.116 1.164 -1.397", "N 5.186 1.174 -1.402", "Al -0.434 4.746 -0.727", "N 2.658 4.742 -0.742", "Ga 4.638 4.755 -0.725", "N 7.708 4.748 -0.710", "Al 2.091 6.469 -0.388", "N 0.180 6.470 -0.422", "Al 7.130 6.486 -0.372", "N 5.220 6.534 -0.374", "Al 0.244 1.782 0.378", "N 2.151 1.732 0.421", "Al 5.298 1.773 0.387", "N 7.206 1.774 0.383", "Ga 2.764 3.501 0.739", "N -0.351 3.510 0.689", "Al 7.792 3.512 0.721", "N 4.743 3.502 0.749", "Ga 0.239 7.097 1.412", "N 2.241 7.075 1.395", "Al 5.295 7.093 1.423", "N 7.215 7.092 1.414", "Al 2.810 0.570 1.715", "N -0.392 0.624 1.693", "Al 7.792 0.591 1.716", "N 4.700 0.592 1.727", "Ga 0.259 4.130 2.409", "N 2.201 4.150 2.457", "Al 5.310 4.133 2.412", "N 7.208 4.136 2.406", "Al 2.803 5.903 2.738", "N -0.384 5.913 2.782", "Al 7.793 5.904 2.738", "N 4.699 5.894 2.745"]}, "run_times": ["r²SCAN+rVV10 relaxation of the unit cell, with starts or steps proposed by the learned potential PET-MAD, and its Berry phases (4 atoms): 26 s on 8 vCPUs (AMD EPYC).", "r²SCAN+rVV10 relaxations and elastic bands of a clean wall in the DFT code, with starts or steps proposed by the learned potential PET-MAD (108 atoms): 710 s on 8 vCPUs (AMD EPYC).", "r²SCAN+rVV10 single points, with a search for lower electronic states (108 atoms): 142 s on 8 vCPUs (AMD EPYC).", "r²SCAN+rVV10 relaxations of the alloy's two single domains, in the DFT code, with starts or steps proposed by the learned potential PET-MAD (216 atoms): 407 s on 16 vCPUs (Intel Xeon).", "r²SCAN+rVV10 relaxations of the alloy with the wall at one place, in the DFT code, with starts or steps proposed by the learned potential PET-MAD, 5 runs (216 atoms): 166 to 343 s each on 16 vCPUs (AMD EPYC, Intel Xeon).", "r²SCAN+rVV10 elastic bands of one step of the wall, in the DFT code, with starts or steps proposed by the learned potential PET-MAD, 3 runs (216 atoms): 909 to 1,998 s each on 16 vCPUs (Intel Xeon).", "r²SCAN+rVV10 single points, with a search for lower electronic states (216 atoms): 536 s on 16 vCPUs (Intel Xeon).", "r²SCAN relaxation of the unit cell, with starts or steps proposed by the learned potential PET-MAD, and its Berry phases (4 atoms): 22 s on 8 vCPUs (AMD EPYC).", "r²SCAN single points, with a search for lower electronic states (216 atoms): 369 s on 16 vCPUs (AMD EPYC).", "PBEsol relaxation of the unit cell, with starts or steps proposed by the learned potential PET-MAD, and its Berry phases (4 atoms): 20 s on 8 vCPUs (AMD EPYC).", "PBEsol single points, with a search for lower electronic states (216 atoms): 373 s on 16 vCPUs (Intel Xeon).", "LDA relaxation of the unit cell, with starts or steps proposed by the learned potential PET-MAD, and its Berry phases (4 atoms): 17 s on 8 vCPUs (AMD EPYC).", "LDA single points, with a search for lower electronic states (216 atoms): 422 s on 16 vCPUs (Intel Xeon).", "HSE06 relaxation of the unit cell, with starts or steps proposed by the learned potential PET-MAD (4 atoms): 19 s on 8 vCPUs (AMD EPYC).", "HSE06 single points, with a search for lower electronic states (216 atoms): 5,302 s on 16 vCPUs (AMD EPYC)."]}